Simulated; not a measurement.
{"formula": "Bi6UO12", "space_group": "R-3", "property": "band gap", "method": {"name": "HSE06, without phonons or spin–orbit coupling, but for the values that name the coupling", "program": "dft", "known_error": "In our three tests on gaps that end in an empty f level, HSE06 without spin–orbit coupling lay 0 to 1.1 eV above the measured optical gap."}, "notes": ["The change that spin–orbit coupling makes to the gap is from HSE06 made self-consistent with it.", "Coordinates of k are in the reciprocal axes of the conventional cell."], "values": {"band_gap_eV": 3.31, "gap_type": "indirect, but nearly direct", "valence_top_at": "zone-boundary point k = (0.5, 0, 0.5)", "conduction_bottom_at": "zone-boundary point k = (0.5, 0.5, 0)", "least_direct_gap_eV": 3.33, "least_direct_gap_at": "zone-boundary point k = (0.5, 0, 0.5)", "band_gap_with_spin_orbit_eV": 3.02, "gap_type_with_spin_orbit": "indirect", "least_direct_gap_with_spin_orbit_eV": 3.07}, "structure": {"cell": {"a": 10.614, "c": 9.598}, "sites": [["Bi", "18f", 0.0438, 0.2336, 0.6564], ["U", "3a", 0, 0, 0], ["O", "18f", 0.0384, 0.1773, 0.877], ["O", "18f", 0.0372, 0.1952, 0.3844]], "relaxed_in": "r²SCAN", "starting_structure": "a calculated one from the Alexandria database"}, "ground_state": {"method": "r²SCAN", "program": "dft", "energy_above_hull_meV_per_atom": 0, "band_gap_eV": 1.92, "band_gap_with_spin_orbit_eV": 1.7, "magnetic_order": "none"}, "run_times": {"this_property": ["HSE06 single point with band energies, 2 runs (19 atoms): 48 s (3×3×3 k-mesh, bands at 4 k-points) and 2.5 min (54 k-points, bands at 2 k-points) on 16 vCPUs.", "HSE06+SOC single point with band energies (19 atoms, 3×3×3 k-mesh, bands at 4 k-points): 6.9 min on 32 vCPUs (Intel Xeon).", "Together these used 4.6 vCPU-hours."]}}